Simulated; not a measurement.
{"formula": "PbZnCoF6", "space_group": "P-31c", "property": "effective masses", "method": {"name": "r²SCAN+U without spin–orbit coupling or phonons, as the bare bands' conductivity masses, averaged over each edge's carriers at 300 K", "program": "The DFT code and BoltzTraP2 26.3.1"}, "notes": ["A carrier's mass is the harmonic mean over directions.", "The distance to the next band is the least at one k-point, among the states within 0.1 eV of the edge.", "A density-of-states mass is that of one band with both spins which would hold as many carriers.", "Spin–orbit coupling on its heavy atoms can change the masses markedly.", "The moments are held in their order, which a real crystal may have lost at 300 K. Another order, even of nearly the same energy, can halve or double a heavy mass.", "These masses can depend strongly on the U, and with the same U two codes differed by a quarter in one of our tests. Real carriers in such a crystal may hop as small polarons, which are left out.", "Coordinates of k are in the reciprocal axes of the conventional cell.", "The remaining notes are on the crystal's structure and ground state.", "In our tests on five chlorides and bromides, the gap in r²SCAN with a U was up to 1.5 eV too narrow. We have tested no fluoride, whose gap may be several eV too narrow.", "With spin–orbit coupling a gap in r²SCAN+U is usually too narrow, so it needn't be nearer the real one than the gap without.", "r²SCAN+U can choose the wrong magnetic order, or give one to a crystal that really has none."], "caution": "Some of these results are doubtful; see the notes after them.", "structure": {"cell": {"a": 5.378, "c": 10.43}, "sites": [["Pb", "2b", 0, 0, 0], ["Zn", "2c", "1/3", "2/3", 0.25], ["Co", "2d", "2/3", "1/3", 0.25], ["F", "12i", -0.0018, 0.3633, 0.6445]], "relaxed_in": "r²SCAN+U (U = 2.3 eV on Co)", "starting_structure": "a calculated one from the Alexandria database"}, "values": {"electron_mass_mₑ": 12, "electron_masses_by_direction_mₑ": {"in the ab plane": 10, "along c": 24}, "electron_density_of_states_mass_mₑ": 3.4, "effective_density_of_conduction_states_at_300_K_per_cm3": 1.6e+20, "conduction_bottom_at": "Γ", "distance_to_the_next_conduction_band_of_its_spin_eV": 0.0, "distance_to_the_conduction_bottom_of_the_other_spin_eV": 0.21, "hole_mass_mₑ": 4.5, "hole_masses_by_direction_mₑ": {"in the ab plane": 4.8, "along c": 4.0}, "hole_density_of_states_mass_mₑ": 3.8, "effective_density_of_valence_states_at_300_K_per_cm3": 1.9e+20, "valence_top_at": "near k = (0.66, −0.33, 0.18)", "distance_to_the_next_valence_band_of_its_spin_eV": 0.01, "distance_to_the_valence_top_of_the_other_spin_eV": 0.52}, "ground_state": {"method": "r²SCAN+U", "program": "dft", "energy_above_hull_meV_per_atom": 19, "magnetic_order": "ferromagnetic", "kind_of_order_is_decided_in_this_method": false}, "notes_on_the_results": {"notes": ["The remaining notes are on the crystal's structure and ground state.", "The magnetic order is undecided, since the lowest states are too close to rank with confidence.", "The gap depends on the order: in r²SCAN+U and on the same k-points, another state, with opposed spins and no net moment, has a gap that is 0.10 eV wider."], "on_the_method": {"known_error": "We have no test on magnets or on bands as narrow as its electrons' and holes', whose masses depend strongly on the functional and the U, and whose real carriers often hop as small polarons."}}, "run_times": {"this_property": ["r²SCAN+U single point with band energies, 6 runs (18 atoms, 196 k-points, spin-polarised): from 9 s (bands at 35 k-points) to 89 s (bands at 320 k-points) on 16 vCPUs, summing to 3.4 min.", "BoltzTraP2, band interpolation and Boltzmann transport (18 atoms, 8 bands, 210 irreducible k-points): 4 s on 4 vCPUs (AMD EPYC).", "Together these used 55 vCPU-minutes."]}}